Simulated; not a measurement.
{"formula": "Lu2Ir3Si5", "space_group": "Ibam", "property": "plasma frequency and Fermi velocity", "method": {"name": "r²SCAN", "program": "The DFT code and BoltzTraP2 26.3.1", "known_error": "In our tests on 28 metals, its plasma frequencies missed the measured ones by 13% in the median and were mostly too high, most of all in the magnets Fe and FeSn, at 1.7 and 2.6 times the measured."}, "notes": ["BoltzTraP2 interpolated the bands from 1976 irreducible k-points. The sums over the Fermi surface are at 300 K, without spin–orbit coupling. The plasma frequency is Drude's, unscreened. All electrons are taken to have one mean free path λ, which isn't calculated. Correlations that make electrons heavier are left out."], "structure": {"cell": {"a": 9.955, "b": 11.268, "c": 5.75}, "sites": [["Lu", "8j", 0.2272, 0.3687, 0], ["Ir", "4a", 0, 0, 0.25], ["Ir", "8j", 0.1163, 0.6397, 0], ["Si", "4b", 0.5, 0, 0.25], ["Si", "8g", 0, 0.2264, 0.25], ["Si", "8j", 0.1556, 0.1054, 0]], "relaxed_in": "r²SCAN", "starting_structure": "a calculated one from the Materials Project"}, "values": {"plasma_frequency_eV": 2.58, "rms_fermi_velocity_1e5_m_per_s": 3.69, "resistivity_times_mean_free_path_1e-16_ohm_m2": 29.3, "lowest_plasma_frequency_eV": 2.35, "highest_plasma_frequency_eV": 2.94, "resistivity_times_mean_free_path_along_best_axis_1e-16_ohm_m2": 24.3, "resistivity_times_mean_free_path_along_worst_axis_1e-16_ohm_m2": 34.8}, "ground_state": {"method": "r²SCAN", "program": "dft", "energy_above_hull_meV_per_atom": 0, "magnetic_order": "none"}, "notes_on_the_results": {"notes": ["The plasma frequency is 2.94 eV along c, 2.42 along b and 2.35 along a, with a root mean square of 2.58. On their own k-mesh, these sums have 0.30 states per eV and atom at the Fermi level.", "The resistivity times λ is 24.3 × 10⁻¹⁶ Ω m² along c, 30.9 along b and 34.8 along a, with a harmonic mean of 29.3."]}, "run_times": {"this_property": ["r²SCAN single point with band energies, 12 runs (20 atoms, 144 k-points): from 16 s (bands at 51 k-points) to 1.7 min (bands at 658 k-points) on 16 vCPUs (AMD EPYC), summing to 12 min.", "BoltzTraP2, band interpolation and Boltzmann transport, 5 runs (20 atoms, 6 bands): from 3 s (51 irreducible k-points) to 24 s (1,976 irreducible k-points) on 4 vCPUs (AMD EPYC), summing to 40 s.", "Together these used 3.1 vCPU-hours."]}}